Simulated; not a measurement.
{"material": "amorphous C₃₈Si₃₈H₂₄ at 2.109 g/cm³", "nominal_atomic_percent": {"C": 38.0, "H": 24.0, "Si": 38.0}, "how_its_cells_were_made": "Learned potentials (NEPs) cooled 6 melts of about 120 atoms (starting temperature 3400 to 3600 K) at 7.4 to 32 K/ps, at the stated density. Of several coolings of each, the amorphous one of lowest energy was annealed by the learned potential PET-MAD. The amorphous ones were 5 from the NEP fitted to PBEsol. VASP, in r²SCAN+rVV10 without spin, then relaxed each glass's atoms at 0 K. Springs hindered gas molecules from forming while it was hot. The density is an input. So fast a quench leaves far more dangling bonds than a real film has, and the composition may really crystallise or unmix.", "remarks": ["Some of these results are doubtful; see the notes after them."], "cell": "Number 3 of 5. One cell's values scatter about the glass's.", "atoms_in_the_cell": {"C": 45, "H": 28, "Si": 45}, "structure": {"method": "A learned potential's quench, last relaxed in r²SCAN+rVV10 by our DFT code.", "cubic_cell_side_angstrom": 11.3, "positions_angstrom": {"C": [[1.81, 2.18, 9.01], [4.75, 10.0, 0.56], [7.76, 6.02, 9.12], [1.59, 3.96, 2.94], [2.38, 6.91, 3.96], [6.92, 3.71, 2.08], [4.29, 5.36, 1.78], [8.36, 6.18, 3.4], [5.91, 1.37, 1.23], [7.12, 1.07, 4.18], [1.54, 0.11, 10.84], [10.06, 9.31, 8.81], [7.28, 8.8, 8.02], [9.73, 8.7, 5.87], [9.0, 1.3, 1.67], [4.36, 2.68, 3.56], [11.26, 2.5, 0.3], [5.66, 4.23, 10.61], [10.5, 9.8, 0.77], [1.09, 7.88, 6.79], [2.11, 9.19, 1.86], [8.04, 2.79, 10.52], [9.53, 4.6, 1.04], [7.35, 1.02, 7.76], [7.8, 10.93, 10.54], [0.79, 0.73, 2.53], [1.13, 10.01, 4.75], [1.2, 10.79, 7.79], [2.89, 2.57, 0.89], [8.43, 7.65, 2.98], [6.86, 9.8, 5.15], [9.97, 0.35, 6.37], [3.81, 0.07, 3.18], [11.16, 7.56, 3.07], [5.36, 5.43, 4.28], [1.34, 8.5, 10.22], [7.37, 10.04, 1.87], [6.9, 7.17, 5.95], [9.97, 7.22, 11.24], [6.99, 6.66, 0.82], [1.36, 5.98, 1.0], [9.59, 10.38, 3.67], [5.15, 8.23, 3.07], [10.13, 1.12, 9.1], [2.04, 1.62, 5.39]], "H": [[8.72, 5.94, 8.6], [2.94, 4.25, 5.36], [10.14, 6.65, 7.75], [1.46, 7.73, 9.44], [5.21, 6.76, 8.2], [7.64, 4.51, 5.4], [10.12, 1.72, 4.11], [10.66, 1.2, 6.26], [6.84, 3.68, 8.15], [3.41, 10.07, 9.2], [4.25, 9.62, 10.97], [3.59, 0.82, 7.48], [4.44, 8.45, 5.73], [11.2, 4.97, 10.16], [4.73, 4.0, 10.08], [4.92, 5.06, 5.21], [6.99, 11.28, 7.78], [9.31, 5.8, 3.8], [8.67, 2.7, 5.99], [4.85, 0.9, 5.77], [10.19, 1.97, 8.39], [3.25, 9.65, 6.53], [3.51, 7.55, 0.32], [0.86, 5.33, 5.78], [6.44, 1.63, 7.79], [6.37, 10.59, 5.72], [1.83, 3.26, 8.88], [4.72, 6.69, 10.57]], "Si": [[5.29, 4.17, 2.94], [10.02, 8.09, 1.61], [8.26, 1.28, 6.08], [2.66, 3.13, 4.41], [6.31, 10.93, 0.57], [10.8, 8.75, 10.45], [2.08, 7.77, 0.52], [0.28, 1.5, 10.14], [7.12, 5.78, 4.8], [1.11, 2.43, 1.75], [1.58, 6.64, 5.66], [9.47, 2.82, 0.54], [8.26, 1.17, 9.5], [10.24, 0.73, 2.99], [6.48, 2.94, 0.37], [2.67, 4.54, 1.42], [8.85, 10.81, 0.86], [10.52, 10.33, 5.24], [1.77, 9.55, 6.48], [1.94, 0.29, 4.07], [8.14, 7.15, 10.65], [10.87, 5.59, 0.19], [8.17, 9.32, 9.5], [2.13, 1.12, 7.3], [5.37, 5.82, 0.28], [4.22, 6.59, 3.28], [10.61, 10.97, 8.04], [1.41, 8.55, 3.48], [5.69, 8.37, 4.95], [6.87, 8.19, 2.09], [7.69, 10.6, 3.69], [1.94, 10.16, 9.47], [7.89, 8.73, 6.29], [0.94, 10.63, 1.21], [3.98, 9.69, 2.23], [8.0, 5.23, 1.82], [1.04, 5.94, 2.88], [9.73, 8.41, 4.02], [4.16, 1.6, 2.03], [2.56, 1.65, 10.65], [7.37, 1.9, 2.51], [10.61, 8.0, 7.36], [5.14, 1.11, 4.33], [7.18, 4.25, 9.48], [6.64, 7.08, 7.85]]}}, "density": {"method": "It's an input.", "g_per_cm3": 2.11}, "pressure": {"method": "The static pressure at that density, in r²SCAN+rVV10 by our DFT code.", "known_error": "It was within 1.5 GPa of VASP's in 19 films. It depends on the quench, and isn't a prediction of a deposited film's stress.", "gpa": -6.3}, "thermal_conductivity": {"method": "Calculated by the harmonic theory of Allen and Feldman, in r²SCAN+rVV10 without spin, by our plane-wave PAW DFT code. That relaxed the cell's atoms again at its volume, to 0.003 eV/Å, and found its force constants by perturbation theory, at 500 eV and the k-point (¼, ¼, ¼). They were interpolated to 4×4×4 wavevectors. The long-ranged forces of the Born charges are left out in this cell, where the filled and empty levels at that k-point, which may be a defect's, lie within 0.5 eV, and the levels there are smeared by 0.05 eV. A mode's diffusivity sums its couplings to the others by the heat flux, and we gave that sum's delta function a Gaussian's standard deviation of 1.7 meV, which is four spacings of the lower half of the modes. The modes have Bose–Einstein statistics, and the structure is frozen at every temperature. Anharmonicity, the long free paths of sound waves, any electrons' heat and a film's interfaces are left out.", "known_error": "It failed its check, and can read far too low. For 17 films of silicon nitride, silicon and carbon at room temperature, it gave a median 0.7 of the measured value, and 0.4 to 1.0 for eight in ten. It told them apart no better than one constant does. Hydrogenated silicon came out at a third of the measured value, and a bulk diamond-like carbon at under a tenth. Three carbon films read 0.8 to 1.5 at room temperature, and 0.4 to 0.9 at 100 K.", "cautions": ["Some of these results are doubtful; see the notes after them."], "at_300_k_w_per_m_k": 0.826, "along_x_y_and_z_at_300_k_w_per_m_k": [0.765, 0.86, 0.852], "by_temperature_w_per_m_k": {"100 K": 0.357, "150 K": 0.542, "200 K": 0.672, "250 K": 0.762, "300 K": 0.826, "400 K": 0.906, "500 K": 0.951, "600 K": 0.978}, "notes_on_the_results": {"cautions": ["In this cell, halving or doubling the Gaussian changes the value at 100 K by 17%."]}}, "notes_on_the_results": {"remarks": ["1 of the 6 melts ended with crystallites or stacked layers, and is left out."]}, "run_times": ["r²SCAN+rVV10 relaxation, perturbation theory and Allen–Feldman sums in our DFT code (118 atoms): 674 s on 16 vCPUs (AMD EPYC)."]}